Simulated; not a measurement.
{"formula": "TlCr5S8", "space_group": "C2/m", "property": "infrared spectrum", "method": {"name": "r²SCAN, from the harmonic vibrations at Γ and the Born charges, with those charges from Berry phases, and with the electronic permittivity in PBEsol+U (U = 2.8 eV on Cr)", "program": "dft", "known_error": "In our tests of r²SCAN on 200 measured infrared and Raman lines of 41 crystals, half of the frequencies were within 1.6% and nine in ten within 7%, soft ones worst, but no intensity was compared with a measurement; none of those tests was on a magnet."}, "notes": ["By symmetry, the optical modes are 12Ag + 6Bg, seen in Raman spectra alone; and 7Au + 14Bu, seen in infrared spectra alone.", "Only a few kinds of bond are examined in naming a mode's motion, so it may also stretch others.", "The lines are at their harmonic, transverse frequencies. Stability away from Γ wasn't calculated. Intensities are areas, averaged over directions and for a mole of the formula as it's written. A relative one has the largest as 100, and is null where symmetry forbids the line. Brackets give the direction of the field that is absorbed. Only the main shares of the kinetic energy are given.", "The values leave out spin–orbit coupling.", "The remaining notes are on the crystal's structure and ground state.", "r²SCAN can choose the wrong magnetic order, or give one to a crystal that really has none."], "caution": "Some of these results are doubtful; see the notes after them.", "structure": {"cell": {"a": 17.769, "b": 3.48, "c": 8.686, "beta": 104.87}, "sites": [["Tl", "2a", 0, 0, 0], ["Cr", "2d", 0, 0.5, 0.5], ["Cr", "4i", 0.1573, 0, 0.4794], ["Cr", "4i", 0.2051, 0, 0.8326], ["S", "4i", 0.0745, 0, 0.6547], ["S", "4i", 0.2615, 0, 0.3448], ["S", "4i", 0.3292, 0, 0.0138], ["S", "4i", 0.4142, 0, 0.6737]], "relaxed_in": "r²SCAN", "starting_structure": "a calculated one from the Materials Project"}, "values": {"infrared_active_lines": 21, "strongest_line_cm-1": 349, "its_intensity_km_per_mol": 903, "total_intensity_km_per_mol": 4456, "highest_polar_longitudinal_frequency_cm-1": 387, "lines": [{"frequency_cm-1": 15, "symmetry": "Au (∥ b)", "relative_intensity": 2, "raman_active": false, "kinetic_energy": "Tl 72%"}, {"frequency_cm-1": 25, "symmetry": "Bu (⊥ b)", "relative_intensity": 5, "raman_active": false, "kinetic_energy": "Tl 71%"}, {"frequency_cm-1": 40, "symmetry": "Bu (⊥ b)", "relative_intensity": 6, "raman_active": false, "kinetic_energy": "Tl 71%"}, {"frequency_cm-1": 100, "symmetry": "Bu (⊥ b)", "relative_intensity": 2, "raman_active": false, "kinetic_energy": "S 52%, Cr 48%"}, {"frequency_cm-1": 105, "symmetry": "Au (∥ b)", "relative_intensity": 0, "raman_active": false, "kinetic_energy": "Cr 58%, S 42%"}, {"frequency_cm-1": 121, "symmetry": "Bg", "relative_intensity": null, "raman_active": true, "kinetic_energy": "Cr 63%, S 37%"}, {"frequency_cm-1": 122, "symmetry": "Ag", "relative_intensity": null, "raman_active": true, "kinetic_energy": "Cr 51%, S 49%"}, {"frequency_cm-1": 130, "symmetry": "Au (∥ b)", "relative_intensity": 1, "raman_active": false, "kinetic_energy": "Cr 60%, S 40%"}, {"frequency_cm-1": 147, "symmetry": "Bu (⊥ b)", "relative_intensity": 5, "raman_active": false, "kinetic_energy": "Cr 55%, S 45%"}, {"frequency_cm-1": 148, "symmetry": "Ag", "relative_intensity": null, "raman_active": true, "kinetic_energy": "Cr 62%, S 38%"}, {"frequency_cm-1": 156, "symmetry": "Bg", "relative_intensity": null, "raman_active": true, "kinetic_energy": "Cr 63%, S 37%"}, {"frequency_cm-1": 173, "symmetry": "Ag", "relative_intensity": null, "raman_active": true, "kinetic_energy": "Cr 51%, S 49%"}, {"frequency_cm-1": 177, "symmetry": "Bu (⊥ b)", "relative_intensity": 8, "raman_active": false, "kinetic_energy": "Cr 58%, S 41%"}, {"frequency_cm-1": 189, "symmetry": "Bu (⊥ b)", "relative_intensity": 2, "raman_active": false, "kinetic_energy": "Cr 61%, S 39%"}, {"frequency_cm-1": 228, "symmetry": "Ag", "relative_intensity": null, "raman_active": true, "kinetic_energy": "S 56%, Cr 44%"}, {"frequency_cm-1": 252, "symmetry": "Au (∥ b)", "relative_intensity": 33, "raman_active": false, "kinetic_energy": "S 95%", "motion": "stretches Cr–S"}, {"frequency_cm-1": 255, "symmetry": "Bu (⊥ b)", "relative_intensity": 25, "raman_active": false, "kinetic_energy": "S 73%, Cr 27%", "motion": "stretches Cr–S"}, {"frequency_cm-1": 259, "symmetry": "Bg", "relative_intensity": null, "raman_active": true, "kinetic_energy": "S 99%", "motion": "stretches Cr–S"}, {"frequency_cm-1": 265, "symmetry": "Ag", "relative_intensity": null, "raman_active": true, "kinetic_energy": "S 73%, Cr 27%"}, {"frequency_cm-1": 280, "symmetry": "Ag", "relative_intensity": null, "raman_active": true, "kinetic_energy": "S 88%"}, {"frequency_cm-1": 280, "symmetry": "Bg", "relative_intensity": null, "raman_active": true, "kinetic_energy": "S 99%"}, {"frequency_cm-1": 297, "symmetry": "Bu (⊥ b)", "relative_intensity": 3, "raman_active": false, "kinetic_energy": "S 79%, Cr 21%", "motion": "stretches Cr–S"}, {"frequency_cm-1": 297, "symmetry": "Ag", "relative_intensity": null, "raman_active": true, "kinetic_energy": "S 70%, Cr 30%", "motion": "stretches Cr–S"}, {"frequency_cm-1": 301, "symmetry": "Bg", "relative_intensity": null, "raman_active": true, "kinetic_energy": "S 62%, Cr 38%", "motion": "stretches Cr–S"}, {"frequency_cm-1": 304, "symmetry": "Au (∥ b)", "relative_intensity": 38, "raman_active": false, "kinetic_energy": "S 57%, Cr 43%", "motion": "stretches Cr–S"}, {"frequency_cm-1": 305, "symmetry": "Bg", "relative_intensity": null, "raman_active": true, "kinetic_energy": "S 66%, Cr 34%", "motion": "stretches Cr–S"}, {"frequency_cm-1": 306, "symmetry": "Ag", "relative_intensity": null, "raman_active": true, "kinetic_energy": "S 78%, Cr 22%"}, {"frequency_cm-1": 308, "symmetry": "Bu (⊥ b)", "relative_intensity": 17, "raman_active": false, "kinetic_energy": "S 72%, Cr 28%", "motion": "stretches Cr–S"}, {"frequency_cm-1": 310, "symmetry": "Au (∥ b)", "relative_intensity": 72, "raman_active": false, "kinetic_energy": "S 63%, Cr 37%", "motion": "stretches Cr–S"}, {"frequency_cm-1": 322, "symmetry": "Bu (⊥ b)", "relative_intensity": 35, "raman_active": false, "kinetic_energy": "S 62%, Cr 38%", "motion": "stretches Cr–S"}, {"frequency_cm-1": 328, "symmetry": "Ag", "relative_intensity": null, "raman_active": true, "kinetic_energy": "S 69%, Cr 31%", "motion": "stretches Cr–S"}, {"frequency_cm-1": 332, "symmetry": "Bu (⊥ b)", "relative_intensity": 56, "raman_active": false, "kinetic_energy": "S 67%, Cr 33%", "motion": "stretches Cr–S"}, {"frequency_cm-1": 333, "symmetry": "Ag", "relative_intensity": null, "raman_active": true, "kinetic_energy": "S 86%", "motion": "stretches Cr–S"}, {"frequency_cm-1": 348, "symmetry": "Au (∥ b)", "relative_intensity": 58, "raman_active": false, "kinetic_energy": "S 53%, Cr 47%", "motion": "stretches Cr–S"}, {"frequency_cm-1": 349, "symmetry": "Bu (⊥ b)", "relative_intensity": 100, "raman_active": false, "kinetic_energy": "S 54%, Cr 46%", "motion": "stretches Cr–S"}, {"frequency_cm-1": 353, "symmetry": "Ag", "relative_intensity": null, "raman_active": true, "kinetic_energy": "S 62%, Cr 38%", "motion": "stretches Cr–S"}, {"frequency_cm-1": 357, "symmetry": "Bu (⊥ b)", "relative_intensity": 3, "raman_active": false, "kinetic_energy": "S 57%, Cr 43%", "motion": "stretches Cr–S"}, {"frequency_cm-1": 377, "symmetry": "Ag", "relative_intensity": null, "raman_active": true, "kinetic_energy": "S 83%, Cr 17%", "motion": "stretches Cr–S"}, {"frequency_cm-1": 378, "symmetry": "Bu (⊥ b)", "relative_intensity": 21, "raman_active": false, "kinetic_energy": "S 58%, Cr 42%", "motion": "stretches Cr–S"}]}, "ground_state": {"method": "r²SCAN", "program": "dft", "energy_above_hull_meV_per_atom": 0, "magnetic_order": "antiferromagnetic"}, "notes_on_the_results": {"notes": ["Those differ slightly, which adds to the error of any difference between the runs, and can by itself fail a check.", "HSE06 gave no electronic permittivity. The response to a field didn't converge with the k-points of our usual mesh, and no finer one was run. So PBEsol stood in for HSE06, with a U of 2.8 eV on Cr. In our tests PBEsol+U's value was 8 to 34% above HSE06's in seven magnets, and 81% in one with a narrow gap, so it doesn't compare well with another crystal's in HSE06.", "The Born charges, as means over directions and each element's atoms, are 2.41 for Tl, 2.38 for Cr and −1.79 for S. A line's dipole needn't follow from the mean Born charges, since their principal values run from 1.82 to 2.89 for Tl, from 0.96 to 3.46 for Cr and from −3.01 to −1.14 for S.", "The polar mode at 15 cm⁻¹ is so soft that a small error in the forces would move it far.", "The lowest vibration at Γ, at 15 cm⁻¹, is too near zero to tell whether the crystal would distort.", "The remaining notes are on the crystal's structure and ground state.", "Against the structure on which the magnetic orders were first compared, the lowest one's relaxation strains the crystal by up to 1.4% and shifts atoms by up to 0.09 Å.", "Without a U, the gap in r²SCAN of a compound with moments on an open d shell can be several times too narrow."]}, "run_times": {"this_property": ["r²SCAN finite-difference Γ-point phonons with their ground state (28 atoms, 54 k-points, spin-polarised): 28 min on 16 vCPUs (Intel Xeon).", "r²SCAN single point with Berry-phase polarisation, 29 runs (28 atoms, 11×11×11 k-mesh, spin-polarised): 3.5 to 22 min each on 32 vCPUs (Intel Xeon), summing to 5.6 h.", "HSE06 single point (28 atoms, 20 k-points, spin-polarised): 1.9 min on 16 vCPUs (Intel Xeon).", "HSE06 DFPT permittivity and Born charges with their ground state (28 atoms, 20 k-points, spin-polarised): 1.9 h on 32 vCPUs (Intel Xeon).", "PBEsol+U single point, 2 runs (28 atoms, spin-polarised): 11 s (40 k-points) and 22 s (96 k-points) on 16 vCPUs.", "PBEsol+U single point with band energies, 3 runs (28 atoms, 96 k-points, spin-polarised): from 46 s (bands at 15 k-points) to 2.2 min (bands at 99 k-points) on 16 vCPUs (Intel Xeon), summing to 4.0 min.", "PBEsol+U DFPT permittivity and Born charges with their ground state (28 atoms, 54 k-points, further k-points of its own for the field's response, spin-polarised): 4.4 min on 16 vCPUs (Intel Xeon).", "r²SCAN finite-difference Γ-point phonons with their ground state (28 atoms, 180 k-points, spin-polarised): 3.0 h on 16 vCPUs (Intel Xeon).", "Together these used 300 vCPU-hours."]}}